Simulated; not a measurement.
{"formula": "LaIrZn3", "space_group": "Cmcm", "property": "relaxed structure and formation energy", "method": {"name": "r²SCAN", "program": "dft", "known_error": "On alloys and other crystals with few anions or none in our tests, it missed measured formation enthalpies by 0.05 eV per atom and volumes by 1.5% on average. Its competing phases and elements may have used any of our builds. Put on one zero, their energies agreed within 0.13 meV per atom in nine of ten, but about one magnetic run in fifty ended in another state."}, "notes": ["The values with spin–orbit coupling rest on a further run, with no atom moved. All the others leave it out.", "The hull is built from a list of measured and predicted phases of these elements, in the same method. Most of those were relaxed by a learned potential and then loosely by DFT, which in a few left the potential's cell as it was.", "In our tests the cohesive energies of 22 transition metals missed by 0.4 eV per atom on average, and a compound carries its elements' errors in proportion.", "The states at the Fermi level are averaged over about 0.1 eV.", "A label such as Zn1 counts that element's sites, in the structure's order.", "The formation energy is relative to double hcp La, fcc Ir and hcp Zn.", "Our list of phases has no other structure of this formula, so none was compared."], "values": {"formation_energy_eV_per_atom": -0.453, "energy_above_hull_meV_per_atom": 52, "cohesive_energy_eV_per_atom": 3.55, "band_gap_eV": 0.0, "states_at_fermi_level_per_eV_per_atom": 0.47, "unenhanced_sommerfeld_coefficient_mJ_per_K2_per_mol_of_atoms": 1.1, "density_g_per_cm3": 9.21, "volume_Å3_per_atom": 19.01, "magnetic_order": "none", "formation_energy_with_spin_orbit_eV_per_atom": -0.446, "band_gap_with_spin_orbit_eV": 0.0, "states_at_fermi_level_with_spin_orbit_per_eV_per_atom": 0.46, "dimensions_of_bonding": 3, "is_polar": false, "nearest_neighbours_Å": {"Ir–Zn": 2.52, "Zn–Zn": 2.56, "La–Ir": 3.0}, "neighbours": {"La": "4 Ir (2 at 3.00 and 2 at 3.35 Å) and 12 Zn at 3.11 to 3.55 Å", "Ir": "5 Zn (1 at 2.52 and 4 at 2.57 Å) and 4 La (2 at 3.00 and 2 at 3.35 Å)", "Zn1": "1 Ir at 2.52 Å, 4 Zn at 2.56 Å and 4 La (2 at 3.11 and 2 at 3.31 Å)", "Zn2": "6 Zn at 2.56 to 3.14 Å, 2 Ir at 2.57 Å and 4 La (2 at 3.38 and 2 at 3.55 Å) [distorted cuboctahedron]"}, "lowest_mixture_of_other_formulas": [{"formula": "LaIr2Zn3", "space_group": "P6/mmm", "share_of_atoms": 0.4, "formation_energy_eV_per_atom": -0.569, "structure_is_from": "Alexandria"}, {"formula": "LaZn4", "space_group": "Cmcm", "share_of_atoms": 0.333, "formation_energy_eV_per_atom": -0.372, "structure_is_from": "the Materials Project"}, {"formula": "LaIrZn2", "space_group": "Pnma", "share_of_atoms": 0.267, "formation_energy_eV_per_atom": -0.572, "structure_is_from": "Alexandria"}], "energy_above_that_mixture_meV_per_atom": 52}, "structure": {"cell": {"a": 6.165, "b": 11.087, "c": 5.561}, "sites": [["La", "4c", 0, 0.242, 0.25], ["Ir", "4c", 0, 0.8604, 0.25], ["Zn", "4c", 0, 0.6332, 0.25], ["Zn", "8e", 0.2456, 0, 0]], "relaxed_in": "r²SCAN", "before_relaxation": {"source": "a calculated one from the Alexandria database", "space_group": "Cmcm", "cell": {"a": 5.997, "b": 11.517, "c": 5.632}, "sites": [["La", "4c", 0, 0.2437, 0.25], ["Ir", "4c", 0, 0.8545, 0.25], ["Zn", "4c", 0, 0.6328, 0.25], ["Zn", "8e", 0.2392, 0, 0]]}}, "notes_on_the_results": {"notes": ["DFT reaches this structure both by itself and after a learned potential has taken the relaxation's first steps. No distortion of lower symmetry was looked for, except any that an order of spins or orbitals brings, so the crystal may be unstable against one.", "No lower state came from starting with parallel spins."]}, "run_times": {"relaxation_and_ground_state": ["The learned potential PET-MAD, first guess at the structure, which DFT may not use (10 atoms): 17 s on 4 vCPUs (AMD EPYC).", "r²SCAN single point, 6 runs (10 atoms): from 10 s (200 k-points, light settings) to 22 s (200 k-points, spin-polarised, light settings) on 4 vCPUs (AMD EPYC), summing to 1.7 min.", "r²SCAN relaxation, 3 runs (10 atoms): from 10 s (192 k-points, 5 steps) to 22 s (504 k-points, 6 steps) on 16 vCPUs (AMD EPYC), summing to 48 s.", "r²SCAN relaxation (10 atoms, 96 k-points, 5 steps): 16 s on 4 vCPUs (AMD EPYC).", "r²SCAN single point with band energies (10 atoms, 240 k-points, bands at 202 k-points): 13 s on 16 vCPUs (AMD EPYC).", "r²SCAN single point with density of states (10 atoms, 90 k-points, 720-point k-mesh for the density of states): 10 s on 16 vCPUs (AMD EPYC).", "r²SCAN+SOC single point with density of states (10 atoms, 90 k-points, 720-point k-mesh for the density of states): 25 s on 16 vCPUs (AMD EPYC).", "Together these used 35 vCPU-minutes."]}}